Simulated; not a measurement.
{"formula": "Cu2ZnB2O6", "space_group": "P2_1/c", "property": "magnetic ground state among collinear orders", "method": {"name": "r²SCAN+U (U = 3 eV on Cu)", "program": "dft", "known_error": "It can choose the wrong order, or give one to a crystal that really has none, and on three antiferromagnets of divalent Cu in our tests, r²SCAN with a U made the strongest coupling 1.3 to 1.9 times the measured one. Its competing phases and elements may have used one too. Put on one zero, their energies agreed within 0.13 meV per atom in nine of ten, but about one magnetic run in fifty ended in another state."}, "notes": ["The moments are spins alone, and a site's is that within a sphere whose radius is about 0.4 of its atom's shortest bond.", "A label such as Cu1 counts that element's sites, in the structure's order.", "In our tests on ten oxides and oxychlorides of divalent Cu, the gap in r²SCAN with a U missed measured ones by 0.4 eV on average, and was from 1.0 too narrow to 0.4 too wide."], "caution": "Some of these results are doubtful; see the notes after them.", "structure": {"cell": {"a": 3.252, "b": 14.861, "c": 9.166, "beta": 94.71}, "sites": [["Cu", "4e", 0.1663, 0.2406, 0.1216], ["Cu", "4e", 0.1948, 0.0432, 0.6368], ["Zn", "4e", 0.2857, 0.6381, 0.6323], ["B", "4e", 0.3161, 0.6522, 0.0952], ["B", "4e", 0.346, 0.0799, 0.1656], ["O", "4e", 0.1591, 0.1164, 0.0414], ["O", "4e", 0.1788, 0.5733, 0.0361], ["O", "4e", 0.1872, 0.1558, 0.738], ["O", "4e", 0.2761, 0.7333, 0.0281], ["O", "4e", 0.3973, 0.506, 0.7053], ["O", "4e", 0.4842, 0.1519, 0.2627]], "relaxed_in": "r²SCAN+U (U = 3 eV on Cu)", "starting_structure": "a calculated one from the Materials Cloud three-dimensional crystals database, as copied in the data set Massive Atomic Diversity"}, "values": {"magnetic_order": "antiferromagnetic", "kind_of_order_is_decided_in_this_method": true, "net_moment_μB_per_formula_unit": 0.0, "site_moments_μB": {"Cu1": [0.7, -0.7], "Cu2": [0.71, -0.71], "O1": [0.05, -0.05], "O3": [0.16, -0.16], "O4": [0.05, -0.05], "O5": [0.05, -0.05], "O6": [0.03, -0.03]}, "list_of_orders": [{"order": "spins opposed in all of the Cu2–Cu2 pairs at 2.99 Å, none of the Cu1–Cu2 pairs at 3.22 Å, all of the Cu1–Cu1 pairs at 3.25 Å, none at 4.59 Å and all of the Cu1–Cu2 pairs at 4.95 Å", "energy_meV_per_magnetic_atom": -7.3}, {"order": "the ground state's order (spins opposed in all of the Cu2–Cu2 pairs at 2.99 Å, none of the Cu1–Cu2 pairs at 3.22 Å, none of the Cu1–Cu1 pairs at 3.25 Å, all at 4.59 Å and none of the Cu1–Cu2 pairs at 4.95 Å)", "energy_meV_per_magnetic_atom": -7.2}, {"order": "spins opposed in all of the Cu2–Cu2 pairs at 2.99 Å, 1/4 of the Cu1–Cu2 pairs at 3.22 Å, none of the Cu1–Cu1 pairs at 3.25 Å, half at 4.59 Å and 1/4 of the Cu1–Cu2 pairs at 4.95 Å", "energy_meV_per_magnetic_atom": -5.7}, {"order": "parallel spins", "energy_meV_per_magnetic_atom": 0}]}, "ground_state": {"method": "r²SCAN+U", "program": "dft", "energy_above_hull_meV_per_atom": 42}, "notes_on_the_results": {"notes": ["By their coarse meshes of k-points, the list's energies can be several meV off.", "Spins are opposed in all of the Cu2–Cu2 pairs at 3.00 Å and in none of the Cu1–Cu2 pairs at 3.22 Å. The spins form (001) layers 2.2 to 2.4 Å apart, two up and two down.", "This is the lowest state found from 45 collinear starts. The list's distances and energies, per Cu, are from rougher runs with fewer k-points, on the structure relaxed from parallel spins. With the two compared states relaxed and with the full k-points, this state lies 7.6 meV per Cu below parallel spins. The list leaves out further states, from −4.8 up.", "The electrons with a U may settle in several states, and this is the lowest that a search found in this cell."]}}